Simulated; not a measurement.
{"formula": "Na2Pt3In", "space_group": "R-3m", "property": "optical response and colour of a metal", "method": {"name": "r²SCAN", "program": "dft", "known_error": "In our tests on 21 metals, its reflectance near 633 nm missed the measured one by 4 percentage points in the median, but by 19 to 28 in copper, TiN and AuAl₂, and in an earlier test by 38 in VN."}, "notes": ["The spectrum is that of independent particles, without local fields or spin–orbit coupling. The free electrons' damping isn't calculated, but taken as 0.1 eV. The transitions between bands are smeared by 0.1 eV, and their lifetimes, which would smooth peaks and dips, are left out.", "A reflectance is a flat surface's at normal incidence, and the colour is that of its mirror reflection in daylight. They and ε are means over polarisations. The film is free-standing and has that mean ε, and the sunlight is AM1.5G. The sphere is far smaller than the wavelength, and a value for a range is a mean over photon energy. The dip is the lowest clear local minimum from 390 to 750 nm, and its place is only rough.", "The lowest plasmon is taken as the first energy at which ε₁ rises through zero with an ε₂ under 2, or under 5 if that zero is sharp."], "caution": "The crystal's structure or ground state is in some doubt; see the notes after the results.", "values": {"unscreened_plasma_energy_of_free_electrons_eV": 4.75, "least_unscreened_plasma_energy_over_polarisations_eV": 4.59, "polarisation_of_plasmon_and_onset": "none, as they are those of the mean ε", "lowest_plasmon_eV": null, "interband_onset_eV": null, "reflectance_percent": {"450 nm": 54, "550 nm": 59, "633 nm": 58, "650 nm": 59}, "permittivity_at_633_nm": {"ε1": -6.2, "ε2": 15}, "dip_in_reflectance": {"wavelength_nm": 440, "reflectance_percent": 53}, "interband_ε2": {"0.5 eV": 34, "0.75 eV": 36, "1 eV": 24, "1.25 eV": 32, "1.5 eV": 31, "2 eV": 15, "3 eV": 11, "5 eV": 4.0}, "plasmonic_quality_−ε1/ε2_at_633_nm": 0.41, "colour_CIELAB": {"L*": 81, "a*": -1, "b*": 3, "C*": 3}, "sunlight_absorbed_by_an_opaque_piece_percent": 38, "daylight_through_a_10_nm_film_percent": 29, "width_of_hyperbolic_range_eV": 0.0, "absorption_of_a_small_sphere_in_water_um2_per_um3": {"400 to 700 nm": 19, "700 to 1350 nm": 5.5}, "mean_interband_ε2_from_800_to_2500_nm": 31}, "structure": {"cell": {"a": 5.469, "c": 13.171}, "sites": [["Na", "6c", 0, 0, 0.3821], ["Pt", "9d", 0.5, 0, 0.5], ["In", "3a", 0, 0, 0]], "relaxed_in": "r²SCAN", "starting_structure": "a calculated one from the Alexandria database"}, "ground_state": {"method": "r²SCAN", "program": "dft", "energy_above_hull_meV_per_atom": 7, "magnetic_order": "none"}, "notes_on_the_results": {"notes": ["The free electrons' plasma energy is 4.75 eV (4.6 across c and 5.1 along c). The mean ε₁ first rises through zero at 1.12 eV, but with an ε₂ of 29 that is too damped to count as a plasmon. The mean ε has no plasmon up to 24 eV. By axis, the lowest plasmons are: none under 8 eV (a zero at 1.08 eV is too damped) across c and 7.31 eV (a zero at 1.83 eV is too damped) along c.", "Up to 8 eV, the mean ε₂ of the transitions between bands has a local peak of 35 at 1.4 eV. It is already over 1 at 0.3 eV, the lowest energy that is looked at, so no onset is given.", "At 633 nm, by axis, ε is −11 + 16i across c and 2.3 + 12i along c. Depending on the polarisation, it reflects 66% across c and 42% along c, a contrast of 23 points by the unrounded values.", "The absorption of a small sphere of it in water has no strong, clear peak between 0.5 and 5 eV, but rises to 96 μm² per μm³ by 5 eV. The sphere's plasmon needs ε₁ near −3.5 and a small ε₂.", "From 1.84 eV to 3.03 eV, ε₁ is negative for one polarisation and positive for another, and that is the widest of several such stretches. But to count as hyperbolic it has to be larger in size than ε₂ in both, and no such range is 0.05 eV wide. Within that stretch it comes nearest at 2.04 eV, where ε is −9.7 + 16i across c and 3.2 + 13i along c.", "The remaining notes are on the crystal's structure and ground state.", "The crystal lies 7 meV per atom above another structure of this formula, one built by analogy with a form of Na₂LiPt₃, in space group P6_3/mmc."]}, "run_times": {"this_property": ["r²SCAN single point with independent-particle optics (6 atoms, 8×8×8 k-mesh, 92 bands, k·p interpolation between the k-points): 1.7 min on 4 vCPUs (Intel Xeon)."]}}